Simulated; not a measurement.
{"formula": "MgBeSi2P4", "space_group": "I-4", "property": "point defect", "of": {"defect": "Li on Mg's site"}, "method": {"name": "r²SCAN supercell at one k-point, searched from several starting structures in PBEsol, corrected for its size, and set against HSE06's band edges", "program": "VASP 6.6.1, with our DFT code for the band edges and the permittivity, and pydefect 0.10.1 for the correction", "known_error": "Twenty-four acceptors' levels were 0.26 eV from measured ones on average, and mostly too deep, and localised holes were up to 0.8 eV too deep; formation energies were 0.5 eV off for Schottky and Frenkel pairs, nearly all in halides, and a like calculation of neutral oxygen vacancies was 0.8 eV off."}, "notes": ["Charges from +1 to −1 were calculated, in a supercell of 48 atoms whose images lie 10.0 Å apart. There, at one mean-value k-point, away from Γ, VASP relaxed ten defect structures with PBEsol, and then, with r²SCAN, the best at each charge that the defect held. A relaxation stops, often at its first step in the second functional, once it is predicted to gain under 4 meV more in the first or 8 meV in the second, and that gain is counted. One that runs out of steps may have up to 50 meV left. The size correction (after Kumagai and Oba) uses a static permittivity of 10.1 to 10.4 by axis.", "Only the nearest neighbours are listed, so longer bonds may be left out.", "The remaining notes are on the crystal's structure and ground state.", "The gap in r²SCAN is typically 20 to 30% too narrow, by our tests."], "caution": "Some of these results are doubtful; see the notes after them.", "values": {"host_band_gap_eV": 1.98, "stable_charges": [0, -1], "further_charges_may_be_stable": true, "transition_levels": [{"charges": "0/-1", "above_valence_band_eV": 0.45, "below_conduction_band_eV": 1.53}], "formation_energy_with_fermi_level_at_valence_band_top_eV": {"+1": 1.69, "0": 1.2, "-1": 1.65}, "formation_energy_with_fermi_level_in_mid_gap_eV": 0.66, "growth_for_these_energies": {"favours_the_defect": "most", "chemical_potentials_from_elements_at_0_K_eV": {"Li": -1.27, "Mg": -1.51}, "in_equilibrium_with": ["the phases into which the crystal would decompose, in its place", "solid MgSiP₂ from the Materials Project", "solid SiP from the Materials Project", "solid Li₂SiP₂ from OQMD", "solid Li₃Si₃P₇ from OQMD"]}, "unpaired_electrons": {"0": 1, "-1": 0}}, "structure": {"cell": {"a": 5.368, "c": 10.417}, "sites": [["Mg", "2a", 0, 0, 0], ["Be", "2c", 0, 0.5, 0.25], ["Si", "2b", 0, 0, 0.5], ["Si", "2d", 0, 0.5, 0.75], ["P", "8g", 0.2288, 0.2354, 0.3657]], "relaxed_in": "r²SCAN", "starting_structure": "a calculated one from the Open Quantum Materials Database"}, "ground_state": {"method": "r²SCAN", "program": "our DFT code", "energy_above_hull_meV_per_atom": 54, "magnetic_order": "none"}, "notes_on_the_results": {"notes": ["Aligned by the mean electrostatic potential, HSE06's valence-band top lies 0.33 eV below r²SCAN's, and its conduction-band bottom 0.07 eV above r²SCAN's, whose gap is 1.58 eV with the supercell's settings. Unless it is said below, a deep level stays put while those edges move, so its depth changes by that edge's shift.", "At the level (0/−1) the hole is localised on a single P (one with 1 Be, 1 Li and 2 Si neighbours), though it is at the point of spreading. Its energy is taken from the orbital that it empties, in the distorted cell with that orbital filled, since r²SCAN would spread it out, and moves with the valence-band top from r²SCAN to HSE06. In our tests holes that spread this far over their neighbours came out 0.2 to 0.3 eV too deep in a cell of the usual size. It isn't known whether the defect can turn positive, since no starting structure put a second hole into the first one's distortion.", "At a charge of −1, it has 4 P at 2.37 Å, where Mg had 4 P at 2.47 Å. At a charge of 0 the defect has the localised hole. 44% of its orbital is on one P, with 14% on another P nearby. The first P's bond to Be, of 2.23 Å, lengthens by 0.03 Å, its 2 bonds to Si, of 2.25 Å, lengthen by between 0.02 and 0.05 Å, and its bond to Li, of 2.37 Å, lengthens by 0.21 Å. The P moves 0.19 Å relative to those neighbours.", "At a charge of +1 it or the atoms near it can rearrange, but the best such structure that was found misses being stable by 0.49 eV where it comes nearest: it has 4 P at 2.37 to 2.42 Å, where Mg had 4 P at 2.47 Å, and one P atom has moved 0.9 Å off its site, and two P have formed a bond of 2.25 Å.", "These energies put the crystal 54 meV per atom above its competing phases of other formulas, so it is taken as level with them, which narrows the chemical potentials' range or fixes them.", "The following capture's numbers are only for information, and aren't settled, since the carrier is loosely trapped, and in GaN such a one's emission came out 0.8 eV too low. At a charge of 0 the defect can capture an electron from the conduction-band bottom, which frees 1.53 eV. The atoms then move, by 1.5 amu^½ Å in mass-weighted distance, and give 0.32 eV to phonons, so the emission peaks at 1.21 eV. Of that relaxation, 0.06 eV is the correction for the cell's size, mostly for the ions' polarisation beyond it. The motion and its forces are only those within the cell. By the forces that set off that motion, the phonons' mean energy is 43 meV, and so the Huang–Rhys factor is 7.3. That makes the band 0.28 eV wide at half its height in the cold, and 0.33 eV at 300 K. The two states' parabolas cross 1.2 eV up, which is the classical barrier to capture without light. Any error in HSE06's gap passes into these energies.", "With the Fermi level less than 0.33 eV below the conduction-band bottom its energy is below zero, so it would form until it had pushed the Fermi level back. No growth is in equilibrium with so unstable a crystal. Its own atoms' chemical potentials are on average 0.05 eV higher than those that are used, and one element's may be many times that, which would shift the formation energies, but not the levels."]}, "run_times": {"this_property": ["Our DFT code, r²SCAN single point (8 atoms, 75 k-points): 4 s on 4 vCPUs (Intel Xeon 6975P-C).", "Our DFT code, HSE06 single point with band energies (8 atoms, 75 k-points, bands at 4 k-points): 44 s on 16 vCPUs (Intel Xeon).", "Our DFT code, r²SCAN single point with band energies (8 atoms, 128 k-points, bands at 4 k-points): 4 s on 4 vCPUs (AMD EPYC 9R45).", "Our DFT code, r²SCAN DFPT Γ-point phonons, permittivity and Born charges with their ground state (8 atoms, 5×5×5 k-mesh, further k-points of its own for the field's response): 52 s on 4 vCPUs (Intel Xeon 6975P-C).", "pydefect, finite-size charge corrections, 12 runs: 2 to 4 s each on 4 vCPUs (AMD EPYC), summing to 34 s.", "Its runs, timed or not, include those on the perfect crystal, and any on an element, but not those behind its hull of competing phases."]}}